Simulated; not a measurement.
{"formula": "Ba3MgZn2", "space_group": "P4/mmm", "property": "plasma frequency and Fermi velocity", "method": {"name": "r²SCAN", "program": "The DFT code and BoltzTraP2 26.3.1", "known_error": "In our tests on 28 metals, its plasma frequencies missed the measured ones by 13% in the median and were mostly too high, most of all in the magnets Fe and FeSn, at 1.7 and 2.6 times the measured."}, "notes": ["BoltzTraP2 interpolated the bands from 105 irreducible k-points. The sums over the Fermi surface are at 300 K, without spin–orbit coupling. The plasma frequency is Drude's, unscreened. All electrons are taken to have one mean free path λ, which isn't calculated. Correlations that make electrons heavier are left out."], "values": {"plasma_frequency_eV": 4.0, "rms_fermi_velocity_1e5_m_per_s": 5.56, "resistivity_times_mean_free_path_1e-16_ohm_m2": 17.6, "lowest_plasma_frequency_eV": 3.86, "highest_plasma_frequency_eV": 4.07, "resistivity_times_mean_free_path_along_best_axis_1e-16_ohm_m2": 16.6, "resistivity_times_mean_free_path_along_worst_axis_1e-16_ohm_m2": 20.1}, "structure": {"cell": {"a": 4.132, "c": 12.803}, "sites": [["Ba", "1a", 0, 0, 0], ["Ba", "2g", 0, 0, 0.3128], ["Mg", "1d", 0.5, 0.5, 0.5], ["Zn", "2h", 0.5, 0.5, 0.1614]], "relaxed_in": "r²SCAN", "starting_structure": "a calculated one from the Alexandria database"}, "ground_state": {"method": "r²SCAN", "program": "dft", "energy_above_hull_meV_per_atom": 37, "magnetic_order": "none"}, "notes_on_the_results": {"notes": ["The plasma frequency is 4.07 eV in the ab plane and 3.86 along c, with a root mean square of 4.00. On their own k-mesh, these sums have 0.72 states per eV and atom at the Fermi level.", "The resistivity times λ is 16.6 × 10⁻¹⁶ Ω m² in the ab plane and 20.1 along c, with a harmonic mean of 17.6."]}, "run_times": {"this_property": ["r²SCAN single point with band energies, 2 runs (6 atoms, 196 k-points): 12 s (bands at 45 k-points) and 13 s (bands at 105 k-points) on 4 vCPUs (AMD EPYC).", "r²SCAN single point with band energies (6 atoms, 196 k-points, bands at 320 k-points): 10 s on 16 vCPUs (AMD EPYC).", "BoltzTraP2, band interpolation and Boltzmann transport, 2 runs (6 atoms, 7 bands): 4 s (45 irreducible k-points) and 5 s (105 irreducible k-points) on 4 vCPUs (AMD EPYC).", "Together these used 4.9 vCPU-minutes."]}}